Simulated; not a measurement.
{"formula": "CuSeF6", "space_group": "P-1", "property": "refractive index and optical absorption", "method": {"name": "r²SCAN by independent particles, moved to HSE06's gap, without excitons, local fields, phonons or spin–orbit coupling", "program": "dft", "known_error": "We have no test on magnets, and in our tests on 54 other crystals with direct gaps over 1.2 eV, it missed the refractive index measured below the gap by 3% on average."}, "notes": ["The onsets share the error of HSE06's gap. In our tests on 44 magnetic insulators of 3d metals, HSE06 missed the measured gap, mostly an edge of absorption, by 0.7 eV on average, and was usually too wide.", "The remaining notes are on the crystal's structure and ground state.", "r²SCAN can choose the wrong magnetic order, or give one to a crystal that really has none."], "caution": "Some of these results are doubtful; see the notes after them.", "structure": {"cell": {"a": 4.995, "b": 5.083, "c": 5.375, "alpha": 62.97, "beta": 89.66, "gamma": 61.83}, "sites": [["Cu", "1a", 0, 0, 0], ["Se", "1f", 0.5, 0, 0.5], ["F", "2i", 0.1253, 0.1264, 0.247], ["F", "2i", 0.2441, 0.1363, 0.7476], ["F", "2i", 0.408, 0.4597, 0.2684]], "relaxed_in": "r²SCAN", "starting_structure": "a calculated one from the Alexandria database"}, "values": {"refractive_index_at_long_wavelengths": 1.79, "electronic_permittivity": 3.19, "refractive_index_at_589_nm": 1.86, "refractive_index_at_589_nm_by_polarisation": {"perpendicular to the ac plane": 1.72, "at 7° from a": 1.91, "at 8° from c": 1.93}, "birefringence_at_long_wavelengths": 0.156, "birefringence_at_589_nm": 0.214, "abbe_number": 12, "onset_of_direct_absorption_at_1_per_μm_eV": 3.23, "onset_above_band_gap_eV": 0.36, "onset_of_direct_absorption_at_10_per_μm_eV": 3.29, "direct_absorption_at_589_nm_per_μm": 0, "efficiency_of_an_ideal_solar_cell_0.5_μm_thick_by_direct_absorption_percent": 2.3}, "ground_state": {"method": "r²SCAN", "program": "dft", "energy_above_hull_meV_per_atom": 142, "magnetic_order": "antiferromagnetic"}, "notes_on_the_results": {"notes": ["Every transition is moved up by 2.54 eV, which makes the least direct gap 3.23 eV, as in HSE06. The band gap in HSE06 is 2.87 eV, and without phonons nothing is absorbed between the two.", "The transition across r²SCAN's least direct gap is weak: its Kane energy 2|p|²/m is 0.09 eV, as a mean over polarisations. No transition at that point up to 3.0 eV higher has a mean Kane energy of 1 eV. But absorption is strong just above that gap, so the transition across the least direct gap doesn't describe the edge.", "Some polarisation reaches 1 per μm at 3.23 eV, and at 3.39 eV all of them do, a spread of 0.15 eV. The first polarisation lies at 28° from a and the last nearly perpendicular to the ac plane, 90° apart.", "Up to 10 eV, the mean ε₂, smoothed by 0.1 eV, has peaks of 1.9 at 3.5 eV, 2.1 at 4.3 eV and 4.5 at 7.8 eV.", "Sunlight (AM1.5G) offers 2.6 mA/cm² above the band gap of 2.87 eV, of which a film 500 nm thick on a mirror, with no reflection at its front, absorbs 1.0 by direct transitions. With only the radiative loss of a perfect absorber with that gap, a film's efficiency would be 2.3%. With so indirect a gap a real film also absorbs with a phonon's help, as silicon does, and could be far more efficient. That is as uncertain as the absorption near the edge.", "The shift exceeds the gap that it corrects, so the strength of the absorption near the edge is uncertain. Where that absorption is strong, the index is uncertain too, even at long wavelengths. In a magnet one shift for all transitions is crude, and those within an ion's own shell, which colour many such crystals, are missing.", "The remaining notes are on the crystal's structure and ground state.", "The crystal's relaxation began in space group R-3 with 8 atoms in the primitive cell, and didn't keep that symmetry.", "Without a U, the gap in r²SCAN of a compound with moments on an open d shell can be several times too narrow."]}, "run_times": {"this_property": ["HSE06 single point with band energies (16 atoms, 40 k-points, bands at 7 k-points, spin-polarised): 34 s on 16 vCPUs (AMD EPYC).", "r²SCAN single point with independent-particle optics (16 atoms, 196 k-points, 123 bands, k·p interpolation between the k-points, spin-polarised): 68 s on 16 vCPUs (AMD EPYC).", "r²SCAN single point with independent-particle optics (16 atoms, 196 k-points, 1 k-point for the optics, 21 empty bands, spin-polarised): 34 s on 16 vCPUs (AMD EPYC).", "Together these used 36 vCPU-minutes."]}}